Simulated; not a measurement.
{"formula": "LiAgNpCl6", "space_group": "P-31c", "property": "electric field gradients and quadrupole couplings", "method": {"name": "r²SCAN+U (U = 1 eV on Np)", "program": "dft", "known_error": "In our tests on 74 crystals, none a known magnet or with a U, 83 quadrupole couplings lay typically 10% from the measured ones, but small ones can be far off, and in four salts with nearly degenerate d orbitals Fe's Mössbauer splittings were mostly 1.6 to 3 times too large."}, "notes": ["The gradients are for atoms at rest. Vzz is the tensor's principal value of largest size. A coupling is the size of eQVzz/h, for the isotope's tabulated quadrupole moment Q (Stone, IAEA, INDC(NDS)-0833, 2021).", "Spin–orbit coupling is left out, which can move the gradients at and beside Np. In our tests it moved some heavy elements' by next to nothing, and Bi's in Bi₂Se₃ by over half.", "The gradients are those of the magnetic state, whose order, uneven filling of the orbitals or slight distortion can give a site a gradient or an asymmetry that the structure's symmetry forbids. Where it makes a site's atoms differ, the largest is given. An NQR line leaves out the hyperfine field of that order, which would split it.", "The remaining notes are on the crystal's structure and ground state.", "The ground state's moments on neptunium are the spins alone, without the orbital moments that spin–orbit coupling brings. The real moments on neptunium, and their order, may be quite different, or they may vanish.", "With spin–orbit coupling a gap in r²SCAN+U is usually too narrow, so it needn't be nearer the real one than the gap without.", "r²SCAN+U can choose the wrong magnetic order, or give one to a crystal that really has none."], "caution": "Some of these results are doubtful; see the notes after them.", "structure": {"cell": {"a": 6.576, "c": 12.093}, "sites": [["Li", "2c", "1/3", "2/3", 0.25], ["Ag", "2b", 0, 0, 0], ["Np", "2d", "2/3", "1/3", 0.25], ["Cl", "12i", 0.0044, 0.3489, 0.1287]], "relaxed_in": "r²SCAN+U (U = 1 eV on Np)", "starting_structure": "a calculated one from the Alexandria database"}, "values": {"sites": {"Li": {"Vzz_1e21_V_per_m2": -0.013, "asymmetry": 0.0, "isotope": "7Li", "quadrupole_coupling_size_MHz": 0.012, "highest_NQR_line_MHz": 0.006}, "Ag": {"Vzz_1e21_V_per_m2": -0.45, "asymmetry": 0.0}, "Np": {"Vzz_1e21_V_per_m2": null}, "Cl": {"Vzz_1e21_V_per_m2": 5.98, "asymmetry": 0.94, "Vzz_axis": "at 71° to its shortest bond (to Li)", "isotope": "35Cl", "quadrupole_coupling_size_MHz": 11.8, "highest_NQR_line_MHz": 6.73}}}, "ground_state": {"method": "r²SCAN+U", "program": "dft", "energy_above_hull_meV_per_atom": 0, "magnetic_order": "ferromagnetic", "kind_of_order_is_decided_in_this_method": false}, "notes_on_the_results": {"notes": ["In 10²¹ V/m², Vzz comes out as +5.73 (asymmetry 0.00) at Np. That isn't given as a value, since the f shell may be partly filled, and this calculation can't be relied on for which of its orbitals are filled.", "By Löwdin's projections, Cl's p orbital along the axis of Vzz holds 1.74 electrons, and the two across it 1.85 each on average. These counts move charge from anions to cations, so they compare only between sites with like neighbours, and to about 0.03 electron. In our tests an imbalance of under 0.2 electron followed the gradient poorly.", "Where the asymmetry is near 1, Vzz's sign and axis say little.", "The remaining notes are on the crystal's structure and ground state.", "The magnetic order is undecided, since the lowest states are too close to rank with confidence.", "The electrons with a U may settle in several states, and this is the lowest that a search found in this cell."]}, "run_times": {"this_property": ["r²SCAN+U single point with electric field gradients (18 atoms, 108 k-points, spin-polarised): 25 s on 16 vCPUs (AMD EPYC).", "r²SCAN+U single point (18 atoms, 108 k-points, spin-polarised): 16 s on 16 vCPUs (AMD EPYC).", "Together these used 11 vCPU-minutes."]}}